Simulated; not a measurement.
{"formula": "SiC", "space_group": "R3m", "property": "Seebeck coefficient against doping and temperature", "of": {"carriers": "holes"}, "method": {"name": "Boltzmann equation at a constant relaxation time, on r²SCAN's bands with spin–orbit coupling", "program": "The DFT code and BoltzTraP2 26.3.1", "known_error": "In our only tests with gaps over 1 eV in r²SCAN, on three oxides and TiCoSb, whose gaps reach 2.2 eV, it fell short of all 14 measured coefficients, typically by a third. Our checks add no k-points between the lines that a note describes, so a value can occasionally be off by several times what they show, above all where many bands cross near an edge, as in a supercell."}, "notes": ["Each mass is that of one parabolic band with as many holes and the same conductivity or Seebeck coefficient.", "The values without an axis are for grains of all orientations side by side.", "While one sign of carrier conducts, the coefficient depends on how the relaxation time changes with energy, and not on its length. The second set of values has scattering in proportion to the density of states, which in doped crystals missed measurements by more, nearly always falling short, and sometimes had the wrong sign.", "The highest power factor is sought among the dopings of 10¹⁷ to 10²¹ per cm³ that give the coefficient the carriers' own sign, and leave the Fermi level within 0.5 eV of the gap.", "Doping only moves the Fermi level in the static crystal's bands, which is crude at 10²¹ per cm³. Phonon drag and polarons are left out, and whether the crystal can be so doped or so heated isn't calculated.", "The remaining notes are on the crystal's structure and ground state.", "The gap in r²SCAN is typically 20 to 30% too narrow, by our tests."], "values": {"net_doping_per_cm3": [1e+18, 1e+19, 1e+20, 1e+21], "seebeck_coefficient_microvolt_per_K": {"300 K": [618, 420, 228, 72], "600 K": [703, 505, 308, 125], "900 K": [751, 552, 355, 166]}, "seebeck_coefficient_with_scattering_by_density_of_states_microvolt_per_K": {"300 K": [568, 371, null, 53], "600 K": [659, 461, 266, 94], "900 K": [707, 509, 312, 128]}, "seebeck_coefficient_by_axis_microvolt_per_K": {"a": {"300 K": [617, 420, 228, 73], "600 K": [706, 508, 311, 128], "900 K": [754, 556, 358, 169]}, "c": {"300 K": [null, null, null, null], "600 K": [null, null, null, null], "900 K": [null, null, null, null]}}, "conductivity_over_relaxation_time_1e18_per_ohm_m_s": {"300 K": [null, null, null, null], "600 K": [null, null, null, null], "900 K": [null, null, null, null]}, "conductivity_over_relaxation_time_by_axis_1e18_per_ohm_m_s": {"a": {"300 K": [0.016, 0.17, 1.7, 20], "600 K": [0.019, 0.19, 1.9, 20], "900 K": [0.019, 0.19, 1.9, 20]}, "c": {"300 K": [null, null, null, null], "600 K": [null, null, null, null], "900 K": [null, null, null, null]}}, "fermi_level_below_the_valence_band_top_eV": {"300 K": [-0.11, -0.05, 0.01, 0.15], "600 K": [-0.28, -0.17, -0.04, 0.14], "900 K": [-0.48, -0.3, -0.11, 0.12]}, "conductivity_mass_in_electron_masses": {"300 K": [null, null, null, null], "600 K": [null, null, null, null], "900 K": [null, null, null, null]}, "seebeck_mass_in_electron_masses": {"300 K": [2.6, 2.6, 2.6, 2.5], "600 K": [2.5, 2.5, 2.5, 2.4], "900 K": [2.4, 2.4, 2.4, 2.4]}, "highest_power_factor_over_relaxation_time_1e10_W_per_m_K2_s": {"300 K": null, "600 K": null, "900 K": null}, "doping_at_that_power_factor_per_cm3": {"300 K": null, "600 K": null, "900 K": null}, "seebeck_coefficient_at_that_power_factor_microvolt_per_K": {"300 K": null, "600 K": null, "900 K": null}, "gap_of_these_bands_eV": 2.21}, "structure": {"cell": {"a": 3.079, "c": 143.503}, "sites": [["Si", "3a", 0, 0, 0], ["Si", "3a", 0, 0, 0.0351], ["Si", "3a", 0, 0, 0.0877], ["Si", "3a", 0, 0, 0.1404], ["Si", "3a", 0, 0, 0.193], ["Si", "3a", 0, 0, 0.2456], ["Si", "3a", 0, 0, 0.2983], ["Si", "3a", 0, 0, 0.3509], ["Si", "3a", 0, 0, 0.4035], ["Si", "3a", 0, 0, 0.4386], ["Si", "3a", 0, 0, 0.5088], ["Si", "3a", 0, 0, 0.5439], ["Si", "3a", 0, 0, 0.614], ["Si", "3a", 0, 0, 0.6491], ["Si", "3a", 0, 0, 0.7193], ["Si", "3a", 0, 0, 0.7895], ["Si", "3a", 0, 0, 0.8246], ["Si", "3a", 0, 0, 0.8947], ["Si", "3a", 0, 0, 0.9298], ["C", "3a", 0, 0, 0.0132], ["C", "3a", 0, 0, 0.0483], ["C", "3a", 0, 0, 0.1009], ["C", "3a", 0, 0, 0.1535], ["C", "3a", 0, 0, 0.2062], ["C", "3a", 0, 0, 0.2588], ["C", "3a", 0, 0, 0.3115], ["C", "3a", 0, 0, 0.3641], ["C", "3a", 0, 0, 0.4167], ["C", "3a", 0, 0, 0.4518], ["C", "3a", 0, 0, 0.5219], ["C", "3a", 0, 0, 0.557], ["C", "3a", 0, 0, 0.6272], ["C", "3a", 0, 0, 0.6623], ["C", "3a", 0, 0, 0.7325], ["C", "3a", 0, 0, 0.8026], ["C", "3a", 0, 0, 0.8377], ["C", "3a", 0, 0, 0.9079], ["C", "3a", 0, 0, 0.943]], "relaxed_in": "r²SCAN", "starting_structure": "a calculated one from the Materials Project"}, "ground_state": {"method": "r²SCAN", "program": "dft", "energy_above_hull_meV_per_atom": 0, "magnetic_order": "none"}, "notes_on_the_results": {"notes": ["The bands have a gap of 2.21 eV, against a gap of 2.21 eV without spin–orbit coupling.", "The sums count the calculated bands' states within 1.2 eV of the band edges, with BoltzTraP2's limit on the Fermi function's argument (fd._FD_XMAX) set to 60. For the second set, our script finds the mean squared velocity at each energy in bins of 0.005 meV, on up to eight randomly shifted k-meshes.", "BoltzTraP2 interpolated the bands from 341 k-points that symmetry leaves distinct, and misses further points near the edges by about 8 meV. The crystal's lattice planes lie up to 47.8 Å apart, so each k-point near a band edge was put on a line of 16 across the zone, at right angles to those planes. As a check, the sums were repeated with lines of half as many, and with a Fourier series that is smoother from one line to the next, each time with other random shifts. That changes the given tables of Seebeck coefficients and conductivities by 5% or less, with a coefficient's size taken as at least 86 μV/K and at most 500. Any that it changes by over 5%, or doesn't give, is null, as is an axis's coefficient wherever its conductivity is. So is any mass or power factor that rests on one, or itself changes by over 10%, or whose best doping isn't settled."]}, "run_times": {"this_property": ["r²SCAN+SOC single point with band energies, 3 runs (38 atoms, 64 k-points): from 29 s (bands at 23 k-points) to 61 s (bands at 52 k-points) on 16 vCPUs (AMD EPYC), summing to 2.2 min.", "r²SCAN+SOC single point with band energies, 2 runs (38 atoms, 64 k-points): 5.7 min (bands at 145 k-points) and 24 min (bands at 146 k-points) on 16 vCPUs (Intel Xeon).", "BoltzTraP2, band interpolation and Boltzmann transport (38 atoms, 94 bands, 341 irreducible k-points): 18 min on 16 vCPUs (AMD EPYC).", "BoltzTraP2, band interpolation and Boltzmann transport, 2 runs (38 atoms, 94 bands): 3.4 min (177 irreducible k-points) and 13 min (341 irreducible k-points) on 4 vCPUs (AMD EPYC).", "Together these used 15 vCPU-hours."]}}